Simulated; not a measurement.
{"formula": "Sb2Te", "space_group": "Cmcm", "property": "optical response and colour of a metal", "method": {"name": "r²SCAN+rVV10", "program": "dft", "known_error": "In our tests on 21 metals, its reflectance near 633 nm missed the measured one by 4 percentage points in the median, but by 19 to 28 in copper, TiN and AuAl₂, and in an earlier test by 38 in VN."}, "notes": ["The spectrum is that of independent particles, without local fields or spin–orbit coupling. The free electrons' damping isn't calculated, but taken as 0.1 eV. The transitions between bands are smeared by 0.1 eV, and their lifetimes, which would smooth peaks and dips, are left out.", "A reflectance is a flat surface's at normal incidence, and the colour is that of its mirror reflection in daylight. They and ε are means over polarisations. The film is free-standing and has that mean ε, and the sunlight is AM1.5G. The sphere is far smaller than the wavelength, and a value for a range is a mean over photon energy.", "The lowest plasmon is taken as the first energy at which ε₁ rises through zero with an ε₂ under 2, or under 5 if that zero is sharp. The strongest peak of energy loss can lie far higher."], "caution": "The crystal's structure or ground state is in some doubt; see the notes after the results.", "structure": {"cell": {"a": 4.396, "b": 13.398, "c": 6.166}, "sites": [["Sb", "4c", 0, 0.0095, 0.25], ["Sb", "4c", 0, 0.6616, 0.25], ["Te", "4c", 0, 0.3356, 0.25]], "relaxed_in": "r²SCAN+rVV10", "starting_structure": "a calculated one from the Alexandria database"}, "values": {"unscreened_plasma_energy_of_free_electrons_eV": 7.77, "least_unscreened_plasma_energy_over_polarisations_eV": 6.87, "polarisation_of_plasmon_and_onset": "along b", "lowest_plasmon_eV": 5.45, "interband_onset_eV": null, "reflectance_percent": {"450 nm": 87, "550 nm": 88, "633 nm": 89, "650 nm": 89}, "permittivity_at_633_nm": {"ε1": -33, "ε2": 13}, "interband_ε2": {"0.5 eV": 200, "0.75 eV": 101, "1 eV": 72, "1.25 eV": 38, "1.5 eV": 24, "2 eV": 11, "3 eV": 4.0, "5 eV": 1.2}, "plasmonic_quality_−ε1/ε2_at_633_nm": 2.6, "colour_CIELAB": {"L*": 95, "a*": 0, "b*": 1, "C*": 1}, "sunlight_absorbed_by_an_opaque_piece_percent": 11, "daylight_through_a_10_nm_film_percent": 20, "width_of_hyperbolic_range_eV": 0.0, "absorption_of_a_small_sphere_in_water_um2_per_um3": {"400 to 700 nm": 6.0, "700 to 1350 nm": 1.1}, "mean_interband_ε2_from_800_to_2500_nm": 76}, "ground_state": {"method": "r²SCAN+rVV10", "program": "dft", "energy_above_hull_meV_per_atom": 84, "magnetic_order": "none"}, "notes_on_the_results": {"notes": ["The free electrons' plasma energy is 7.77 eV (7.7 along a, 8.6 along b and 6.9 along c). The plasmon is given for light polarised along b, where the crystal conducts best. With the transitions between bands, the lowest plasmon lies at 5.45 eV, where that polarisation's ε₁ rises through zero and ε₂, with the free electrons' part, is 1.7. By axis, the lowest plasmons are: 5.43 eV along a, 5.45 eV along b and 5.39 eV along c.", "Up to 8 eV, the mean ε₂ of the transitions between bands has a local peak of 7.1 at 6.7 eV. For light polarised along b, the ε₂ of the transitions between bands is already over 1 at 0.3 eV, the lowest energy that is looked at, so no onset is given. A clear window, in which it stays under 1 just above the plasmon, is looked for only where the plasmon lies under 5 eV.", "At 633 nm, depending on the polarisation, it reflects 87% along a, 90% along b and 90% along c, a contrast of 3 points.", "Between 0.5 and 5 eV, a small sphere of it in water absorbs with its most prominent peak at 4.62 eV, where its cross-section for each volume is 368 μm² per μm³ and ε is −3.4 + 1.0i. The sphere's plasmon needs ε₁ near −3.5 and a small ε₂.", "From 6.41 eV to 6.70 eV, ε₁ is negative for one polarisation and positive for another. But to count as hyperbolic it has to be larger in size than ε₂ in both, and no such range is 0.05 eV wide. Within that stretch it comes nearest at 6.46 eV, where ε is 0.62 + 6.1i along a, 0.37 + 5.9i along b and −0.94 + 8.9i along c.", "The remaining notes are on the crystal's structure and ground state.", "Another structure of this formula, one from the Materials Project in space group P-3m1, whose strongest bonds, judged by their lengths, form layers, lies 80 meV per atom below the crystal."]}, "run_times": {"this_property": ["r²SCAN+rVV10 single point with independent-particle optics (6 atoms, 320 k-points, 50 empty bands): 40 min on 4 vCPUs (AMD EPYC)."]}}